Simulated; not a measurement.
{"formula": "Sr3Ni4Cu4", "space_group": "I-43m", "property": "Bader charges", "method": {"name": "r²SCAN, with Bader's analysis of the density", "program": "our DFT code", "known_error": "In our tests on over 100 crystals, our DFT code's and VASP's mean charges of an element differed by 0.01 e in the median, and by about 0.3 e at most, in perchlorates, where our DFT code's match a calculation with all the electrons."}, "notes": ["A Bader charge is not an oxidation state: in a salt it's usually smaller, and in an alloy it also counts how the atoms share the space.", "Our own script averages the atoms' charges, and gives any maximum of the density on a bond between two like atoms of a non-metal or metalloid to those atoms.", "Electrons between the atoms, as in an electride, count as an atom's unless the density has a maximum there."], "caution": "The crystal's structure or ground state is in some doubt; see the notes after the results.", "structure": {"cell": {"a": 7.387}, "sites": [["Sr", "6b", 0, 0.5, 0.5], ["Ni", "8c", 0.1156, 0.1156, 0.1156], ["Cu", "8c", 0.3022, 0.3022, 0.3022]], "relaxed_in": "r²SCAN", "starting_structure": "a calculated one from the Alexandria database"}, "values": {"mean_charges_e": {"Sr": 1.31, "Ni": -0.42, "Cu": -0.56}, "mean_basin_volumes_Å3": {"Sr": 19.0, "Ni": 15.6, "Cu": 20.5}}, "ground_state": {"method": "r²SCAN", "program": "our DFT code", "energy_above_hull_meV_per_atom": 46, "magnetic_order": "none"}, "notes_on_the_results": {"notes": ["The remaining notes are on the crystal's structure and ground state.", "The ground state's bands, in r²SCAN, touch or overlap only slightly, and that functional can close a real gap."]}, "run_times": {"this_property": ["Our DFT code, r²SCAN single point with Bader charges (11 atoms, 8×8×8 k-mesh): 30 s on 4 vCPUs (AMD EPYC)."]}}